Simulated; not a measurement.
{"formula": "Ba3Sn2O7", "space_group": "I4/mmm", "property": "point defect", "of": {"defect": "interstitial Sn"}, "method": {"name": "r²SCAN supercell at one k-point, searched from several starting structures in PBEsol, relaxed in VASP, given its energies by single points in our DFT code, corrected for its size, and set against HSE06's band edges", "program": "VASP 6.6.1 for the supercells' structures, with our DFT code for their energies, our DFT code for the band edges and the permittivity, and pydefect 0.10.1 for the correction", "known_error": "This sort of defect wasn't checked systematically, but donors' levels deeper than 0.1 eV were 0.4 eV from measured ones on average, and anion vacancies' 0.6 eV; formation energies were 0.5 eV off for Schottky and Frenkel pairs, nearly all in halides, and a like calculation of neutral oxygen vacancies was 0.8 eV off. All those tests but the oxygen vacancies' had VASP's energies for the supercells, and not our DFT code's. The cells weren't relaxed again in our DFT code, which would usually change the energies only slightly. A capture's relaxation and emission peak are more sensitive to that."}, "notes": ["Charges from +4 to 0 were calculated, in a supercell of 108 atoms whose images lie 12.4 Å apart. There, at one mean-value k-point, away from Γ, VASP relaxed 18 defect structures with PBEsol, and then, with r²SCAN, the best at each charge that the defect held. A relaxation stops, often at its first step in the second functional, once it is predicted to gain under 4 meV more in the first or 8 meV in the second, and that gain is counted. One that runs out of steps may have up to 50 meV left. The size correction (after Kumagai and Oba) uses a static permittivity of 14.0 to 18.8 by axis.", "The remaining notes are on the crystal's structure and ground state.", "The gap in r²SCAN is typically 20 to 30% too narrow, by our tests."], "caution": "Some of these results are doubtful; see the notes after them.", "values": {"host_band_gap_eV": 3.54, "stable_charges": [4, 2, 1, 0], "further_charges_may_be_stable": true, "transition_levels": [{"charges": "+4/+2", "above_valence_band_eV": 2.22, "below_conduction_band_eV": 1.32}, {"charges": "+2/+1", "above_valence_band_eV": null, "below_conduction_band_eV": null}, {"charges": "+1/0", "above_valence_band_eV": 3.52, "below_conduction_band_eV": 0.02, "kind": "shallow donor"}], "formation_energy_with_fermi_level_at_valence_band_top_eV": {"+4": -4.37, "+3": -1.86, "+2": 0.07, "+1": null, "0": 7.07}, "formation_energy_with_fermi_level_in_mid_gap_eV": 2.71, "growth_for_these_energies": {"favours_the_defect": "most", "chemical_potentials_from_elements_at_0_K_eV": {"Sn": 0.0}, "in_equilibrium_with": ["elemental Sn"]}, "opposite_growth": {"chemical_potentials_from_elements_at_0_K_eV": {"Sn": -4.2}, "in_equilibrium_with": ["O₂ gas at 1000 K and 1 bar", "solid Ba₂SnO₄ from the Materials Project"], "adds_to_formation_energy_eV": 4.2}, "capture_of_a_carrier": {"charge_before": 2, "captures": "hole", "zero_phonon_line_eV": 1.94, "relaxation_energy_eV": 1.04, "mean_phonon_energy_meV": 42, "huang_rhys_factor": 24.7, "classical_barrier_to_nonradiative_capture_eV": 0.19, "emission_peak_if_radiative_eV": 0.9, "emission_width_at_300_K_eV": 0.6}}, "structure": {"cell": {"a": 4.148, "c": 21.564}, "sites": [["Ba", "2a", 0, 0, 0], ["Ba", "4e", 0, 0, 0.1853], ["Sn", "4e", 0, 0, 0.4038], ["O", "2b", 0, 0, 0.5], ["O", "4e", 0, 0, 0.3084], ["O", "8g", 0, 0.5, 0.0952]], "relaxed_in": "r²SCAN", "starting_structure": "a calculated one from the Open Quantum Materials Database"}, "ground_state": {"method": "r²SCAN", "program": "our DFT code", "energy_above_hull_meV_per_atom": 0, "magnetic_order": "none"}, "notes_on_the_results": {"notes": ["Aligned by the mean electrostatic potential, HSE06's valence-band top lies 0.83 eV below r²SCAN's, and its conduction-band bottom 0.12 eV above r²SCAN's, whose gap is 2.59 eV with the supercell's settings. These values leave out spin–orbit coupling, which hardly changes the ground state's gap. Unless it is said below, a deep level stays put while those edges move, so its depth changes by that edge's shift.", "The formation energies and levels are from single points in our DFT code with r²SCAN, at the same k-point, on the structures that VASP relaxed: the perfect cell's and the defect's at charges of +4, +3 and +2. The elements' energies are our DFT code's too, as the chemical potentials are. The structures, the spins, the orbitals that decide which states count, the band masses and the relaxation that follows a capture are VASP's. So are r²SCAN's own gap and band edges above, and the energy by which the perfect crystal traps a carrier, which therefore compares only roughly with the energies here.", "The level (+4/+2) takes more than one electron at once (negative U), and there the charge +3 lies 0.28 eV higher. The level (+1/0) is shallow: no deeper state of its electron was found by a search that began in PBEsol, and a hydrogen-like model with a calculated band mass of 0.37 free-electron masses binds it by roughly 0.017 eV.", "At a charge of +2, it has 4 O at 2.37 Å. At a charge of +4, it has 4 O at 1.99 Å.", "At a charge of +2 the defect can capture a hole from the valence-band top, which frees 1.94 eV. The atoms then move, by 2.5 amu^½ Å in mass-weighted distance, and give 1.04 eV to phonons, so the emission peaks at 0.90 eV. Of that relaxation, 0.27 eV is the correction for the cell's size, mostly for the ions' polarisation beyond it. The motion and its forces are only those within the cell. By the forces that set off that motion, the phonons' mean energy is 42 meV, and so the Huang–Rhys factor is 25. That makes the band 0.49 eV wide at half its height in the cold, and 0.60 eV at 300 K. The two states' parabolas cross 0.19 eV up, which is the classical barrier to capture without light. Any error in HSE06's gap passes into these energies. This capture is at the level (+3/+2), 1.94 eV above the valence-band top and 1.60 eV below the conduction-band bottom. That isn't among the levels above, since the state at a charge of +3 misses being stable by 0.28 eV where it comes nearest. In that state, with one unpaired electron and 81% of the atoms' spin on one Sn and four O, it has 4 O at 2.16 Å. Stiff modes rule the phonons' mean energy, so the Huang–Rhys factor is a lower bound. The hole is taken from its band's edge, though by this method it first traps itself in this crystal, by 0.39 eV, which would lower the zero-phonon line by as much. In our tests in GaN, this method's emission peaks were 0.15 to 0.9 eV too low.", "No run was made at a negative charge, since the search stops where PBEsol shows no level of the defect's own for more electrons, so such a state isn't ruled out. No search was made for a distortion that traps its electron on the host's atoms, and one so light is taken to stay free.", "O₂ is taken as no richer than at 1000 K and 1 bar, and all else is at 0 K. With the Fermi level near enough to the valence-band top its energy is below zero, so it would form until it had pushed the Fermi level back.", "The size correction reaches 2.1 eV, so the energy at a charge of +4 is less sure. Each charge's spin was chosen at a k-point that splits degenerate levels, and in PBEsol unless another came close there, so a higher one may be the true one. Only its likeliest places were calculated, so a lower one may have been missed. Only the nearest neighbours are listed, so longer bonds may be left out. HSE06 often makes so wide a gap too narrow, by a few tenths of an eV or, in the widest, by over 2 eV, so levels may lie further from one edge or both than is given, and one just inside the true gap may be missed. The edges' error also passes into the formation energies of charged states, and of those with a shallow or localised carrier.", "At some charges this defect may be lower with a carrier that traps itself beside it, since such a trap wasn't sought at every charge. So the values that this is likeliest to change aren't given, and the others are for the structures that were found."]}, "run_times": {"this_property": ["Our DFT code, r²SCAN single point, 5 runs: from 6 s (12 atoms, 64 k-points) to 16 min (109 atoms, 1 k-point, spin-polarised, charged cell) on 4 vCPUs (Intel Xeon), summing to 19 min.", "Our DFT code, HSE06 single point with band energies (12 atoms, 64 k-points, bands at 1 k-point): 16 min on 16 vCPUs (Intel Xeon).", "Our DFT code, r²SCAN single point with band energies (12 atoms, 147 k-points, bands at 4 k-points): 6 s on 4 vCPUs (AMD EPYC).", "Our DFT code, r²SCAN DFPT Γ-point phonons, permittivity and Born charges with their ground state (12 atoms, 100 k-points, further k-points of its own for the field's response): 27 s on 16 vCPUs (AMD EPYC).", "pydefect, finite-size charge corrections, 18 runs: 2 to 3 s each on 4 vCPUs, summing to 42 s.", "Its runs, timed or not, include those on the perfect crystal, and any on an element, but not those behind its hull of competing phases."]}}